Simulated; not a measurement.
{"formula": "CoZn4", "space_group": "I4/mmm", "property": "orbital make-up of the electronic states", "method": {"name": "r²SCAN, with Löwdin's projections of the states", "program": "our DFT code", "known_error": "In our tests on 61 crystals, our DFT code and VASP agreed within 0.05 eV on a centre and 1 point on a share nine times in ten, but another choice of orbitals often changes a share by 10 to 60% of itself, and typically moves a centre by 0.1 eV, or by 0.3 for an early metal's d and 0.7 for a metal's p."}, "notes": ["Our DFT code projects the states on free atoms' orbitals, made orthogonal by Löwdin's method, and our own script averages over energy, so counts and shares are approximate.", "A shell's centre is the mean energy of the middle 80% of its filled states, over all its element's atoms, and its marks are the means around their 10% and 90% points. Its count includes its share of the bonds, so a formally empty shell has one too.", "In our tests against measurement (in arXiv:1505.05245 and arXiv:2007.11150), r²SCAN put the d states of Zn and Cd 1.6 to 3.2 eV too high.", "Energies are from the Fermi level, and states are counted down to −12 eV, or −17 for Zn 3d. A shell may have gaps between its marks, so its centre is a mean and needn't be a level. Weight in a distant band can pull a mark far out, and the centre too.", "Densities of states are of both spins, and are converged to about 5%, except beside narrow peaks and in dips. Those at the Fermi level are averaged over about 0.1 eV, so beside a steep edge they take in its tail.", "The remaining notes are on the crystal's structure and ground state.", "Another structure of this formula, one from Alexandria in space group I4/m, lies 48 meV per atom below the crystal.", "r²SCAN puts the magnetic metals Cr, Fe and Co too low in energy beside many of their compounds, so one that has been made can seem unstable, most of all where that element is among its competing phases.", "r²SCAN can give a metal moments that are too large, or that the real one lacks, and can choose the wrong order."], "caution": "Some of these results are doubtful; see the notes after them.", "values": {"filled_shells": {"Co 3d": {"electrons_per_atom": 8.0, "centre_eV": -2.24, "lower_mark_eV": -4.0, "upper_mark_eV": -0.9}, "Zn 3d": {"electrons_per_atom": 10.0, "centre_eV": -7.97, "lower_mark_eV": -8.7, "upper_mark_eV": -7.4}}, "states_at_the_fermi_level_per_eV_per_atom": 0.23, "mean_states_per_eV_per_atom_in_ranges_from_the_fermi_level": {"−1.5 to 0 eV": 0.49, "−0.3 to 0 eV": 0.23, "0 to 0.3 eV": 0.23, "0 to 1.5 eV": 0.35}, "shares_at_the_fermi_level_percent": {"Co 3d": 34, "Zn 3d": 2, "the rest": 64}, "states_at_the_fermi_level_per_eV_per_atom_of_its_element": {"Co 3d": 0.39, "Zn 3d": 0.007}}, "structure": {"cell": {"a": 3.016, "c": 14.528}, "sites": [["Co", "2a", 0, 0, 0], ["Zn", "4e", 0, 0, 0.1959], ["Zn", "4e", 0, 0, 0.4093]], "relaxed_in": "r²SCAN", "starting_structure": "a calculated one from the Alexandria database"}, "ground_state": {"method": "r²SCAN", "program": "our DFT code", "energy_above_hull_meV_per_atom": 88, "magnetic_order": "antiferromagnetic"}, "notes_on_the_results": {"notes": ["Within 1.5 eV of the Fermi level the density of states, per eV and atom and averaged over about 0.1 eV, is highest (0.90) at −1.30 eV. Within 1.5 eV of the Fermi level it is lowest (0.22) at +1.35 eV.", "The rest of the states lies in shells that aren't named, such as most elements' outer s, or in no orbital, as between the atoms. At the Fermi level it is so large that the named shells are a poor description. Most metals' empty p shells aren't projected on, so their neighbours' counts and shares take in part of that weight."]}, "run_times": {"this_property": ["Our DFT code, r²SCAN single point with density of states (10 atoms, 648 k-points, 16×16×16 k-mesh for the density of states, spin-polarised): 72 s on 16 vCPUs (Intel Xeon)."]}}